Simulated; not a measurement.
{"formula": "Ba2AgTe", "space_group": "Cmcm", "property": "orbital make-up of the electronic states", "method": {"name": "r²SCAN+rVV10, with Löwdin's projections of the states", "program": "our DFT code", "known_error": "In our tests on 61 crystals, our DFT code and VASP agreed within 0.05 eV on a centre and 1 point on a share nine times in ten, but another choice of orbitals often changes a share by 10 to 60% of itself, and typically moves a centre by 0.1 eV, or by 0.3 for an early metal's d and 0.7 for a metal's p."}, "notes": ["Our DFT code projects the states on free atoms' orbitals, made orthogonal by Löwdin's method, and our own script averages over energy, so counts and shares are approximate.", "A shell's centre is the mean energy of the middle 80% of its filled states, over all its element's atoms, and its marks are the means around their 10% and 90% points. Its count includes its share of the bonds, so a formally empty shell has one too.", "Energies are from the Fermi level, and states are counted down to −12 eV, or −17 for Ba 5p, Te 5s and Te 5p. A shell may have gaps between its marks, so its centre is a mean and needn't be a level. Weight in a distant band can pull a mark far out, and the centre too.", "Densities of states are of both spins, and are converged to about 5%, except beside narrow peaks and in dips. Those at the Fermi level are averaged over about 0.1 eV, so beside a steep edge they take in its tail.", "The rest of the states lies in shells that aren't named, such as most elements' outer s, or in no orbital, as between the atoms. Most metals' empty p shells aren't projected on, so their neighbours' counts and shares take in part of that weight.", "The empty d shell of Ba is projected on for the shares, and not for the counts.", "The d shell of Ba is wide enough to take in part of the neighbours' states, so its weight at the Fermi level can be too high.", "These states are calculated without spin–orbit coupling, which would split Ba 5p and Te 5p."], "values": {"filled_shells": {"Ba 5p": {"electrons_per_atom": 6.0, "centre_eV": -14.65, "lower_mark_eV": -14.9, "upper_mark_eV": -14.4}, "Ag 4d": {"electrons_per_atom": 9.9, "centre_eV": -4.96, "lower_mark_eV": -5.4, "upper_mark_eV": -4.5}, "Te 5s": {"electrons_per_atom": 1.9, "centre_eV": -11.54, "lower_mark_eV": -12.8, "upper_mark_eV": -11.4}, "Te 5p": {"electrons_per_atom": 5.4, "centre_eV": -3.26, "lower_mark_eV": -4.0, "upper_mark_eV": -2.7}}, "states_at_the_fermi_level_per_eV_per_atom": 0.72, "mean_states_per_eV_per_atom_in_ranges_from_the_fermi_level": {"−1.5 to 0 eV": 0.2, "−0.3 to 0 eV": 0.45, "0 to 0.3 eV": 0.8, "0 to 1.5 eV": 0.9}, "shares_at_the_fermi_level_percent": {"Ba 5d": 75, "Te 5p": 2, "Ag 4d": 1, "the rest": 22}, "states_at_the_fermi_level_per_eV_per_atom_of_its_element": {"Ba 5d": 1.08, "Ag 4d": 0.027, "Te 5s": 0.007, "Te 5p": 0.046}}, "structure": {"cell": {"a": 4.818, "b": 26.871, "c": 4.968}, "sites": [["Ba", "4c", 0, 0.0611, 0.25], ["Ba", "4c", 0, 0.3177, 0.25], ["Ag", "4c", 0, 0.47, 0.25], ["Te", "4c", 0, 0.1887, 0.25]], "relaxed_in": "r²SCAN+rVV10", "starting_structure": "a calculated one from the Alexandria database"}, "ground_state": {"method": "r²SCAN+rVV10", "program": "our DFT code", "energy_above_hull_meV_per_atom": 66, "magnetic_order": "none"}, "notes_on_the_results": {"notes": ["Within 1.5 eV of the Fermi level the density of states, per eV and atom and averaged over about 0.1 eV, is highest (1.14) at +1.15 eV. Within 1.5 eV of the Fermi level it is lowest (0.059) at −1.00 eV."]}, "run_times": {"this_property": ["Our DFT code, r²SCAN+rVV10 single point with density of states, 2 runs (8 atoms, 448 k-points, 2,548-point k-mesh for the density of states): 65 to 82 s each on 16 vCPUs (AMD EPYC).", "Of these, the runs added for the analysis of the shells (methods run: r²SCAN+rVV10) used 17 vCPU-minutes.", "Of these, the runs added for the analysis of the Fermi level (methods run: r²SCAN+rVV10) used 22 vCPU-minutes.", "A calculation may also rest on runs that weren't added for it."]}}